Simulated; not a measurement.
{"formula": "CsPaBr6", "space_group": "R-3m", "property": "effective masses", "method": {"name": "r²SCAN+rVV10 without spin–orbit coupling or phonons, as the bare bands' conductivity masses, averaged over each edge's carriers at 300 K", "program": "The DFT code and BoltzTraP2 26.3.1"}, "notes": ["A carrier's mass is the harmonic mean over directions.", "The distance to the next band is the least at one k-point, among the states within 0.1 eV of the edge.", "A density-of-states mass gives the effective density of states at 300 K, and can lie under the conductivity mass where a band isn't parabolic.", "Spin–orbit coupling splits a degenerate valence top, and can make the holes' density-of-states mass lighter.", "Values are capped at 50 mₑ. A heavier mass is only rough, and the interpolation's noise can make it far too light.", "In reality an actinide's 5f bands are much changed by spin–orbit coupling and by correlation, which are left out, so the figures for any edge that is made of them are only a rough guide.", "Coordinates of k are in the reciprocal axes of the conventional cell.", "The remaining notes are on the crystal's structure and ground state.", "Few compounds of Pa have been made, so a missing competing phase is likelier than usual.", "Where empty 5f levels set the gap, that in r²SCAN+rVV10 can be far narrower than a hybrid functional's, and we haven't tested it against measurement.", "With spin–orbit coupling a gap in r²SCAN+rVV10 is usually too narrow, so it needn't be nearer the real one than the gap without."], "caution": "Some of these results are doubtful; see the notes after them.", "values": {"electron_mass_mₑ": "over 50", "electron_masses_by_direction_mₑ": {"in the ab plane": "over 50", "along c": "over 50"}, "electron_density_of_states_mass_mₑ": 31, "effective_density_of_conduction_states_at_300_K_per_cm3": 4.4e+21, "conduction_bottom_at": "zone-boundary point k = (0, 0, 1.5)", "distance_to_the_next_conduction_band_eV": 0.23, "hole_mass_mₑ": 2.2, "hole_masses_by_direction_mₑ": {"in the ab plane": 2.3, "along c": 2.0}, "hole_density_of_states_mass_mₑ": 5.8, "effective_density_of_valence_states_at_300_K_per_cm3": 3.5e+20, "valence_top_at": "zone-boundary point k = (0, 0, 1.5)", "distance_to_the_next_valence_band_eV": 0.0}, "structure": {"cell": {"a": 7.46, "c": 20.387}, "sites": [["Cs", "3a", 0, 0, 0], ["Pa", "3b", 0, 0, 0.5], ["Br", "18h", 0.1702, 0.8298, 0.4229]], "relaxed_in": "r²SCAN+rVV10", "starting_structure": "a calculated one from the Open Quantum Materials Database"}, "ground_state": {"method": "r²SCAN+rVV10", "program": "dft", "energy_above_hull_meV_per_atom": 63, "magnetic_order": "none"}, "notes_on_the_results": {"notes": ["Electrons, whose edge lies at the zone-boundary point k = (0, 0, 1.5): 1500 mₑ in the ab plane and 3800 along c, with a harmonic mean of 1900. Their density-of-states mass, with all bands and valleys, is 31.4 mₑ. At the edge's own wavevector, the next band lies 0.26 eV higher. Among the states within 0.1 eV of the edge, that vertical distance falls to about 0.23 eV.", "Two bands meet at the valence top, to within 5 meV.", "The remaining notes are on the crystal's structure and ground state.", "The crystal lies 63 meV per atom above another structure of this formula, one built by analogy with a form of CsTaI₆, in space group C2/c."], "on_the_method": {"known_error": "We have no test on bands as narrow as its electrons', whose masses depend strongly on the functional, and whose real carriers often hop as small polarons."}}, "run_times": {"this_property": ["r²SCAN+rVV10 single point with band energies, 2 runs (8 atoms, 3×3×3 k-mesh): 5 s (bands at 1 k-point) and 11 s (bands at 28 k-points) on 4 vCPUs.", "r²SCAN+rVV10 single point with band energies, 4 runs (8 atoms, 3×3×3 k-mesh): from 5 s (bands at 168 k-points) to 15 s (bands at 320 k-points) on 16 vCPUs (AMD EPYC), summing to 41 s.", "BoltzTraP2, band interpolation and Boltzmann transport (8 atoms, 7 bands, 330 irreducible k-points): 4 s on 4 vCPUs (Intel Xeon).", "Together these used 12 vCPU-minutes."]}}